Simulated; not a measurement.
{"formula": "BiScV2O8", "space_group": "P-3m1", "property": "electric field gradients and quadrupole couplings", "method": {"name": "r²SCAN", "program": "dft", "known_error": "In our tests on 74 crystals, 83 quadrupole couplings of various elements lay typically 10% from the measured ones, and within 25% four times in five, though small ones can be far off."}, "notes": ["The gradients are for atoms at rest. Vzz is the tensor's principal value of largest size. A coupling is the size of eQVzz/h, for the isotope's tabulated quadrupole moment Q (Stone, IAEA, INDC(NDS)-0833, 2021, and for Bi arXiv:2503.19488). A site's number counts its element's sites in the structure's order. The gradients are calculated with harder PAW data than usual, which can change the gradients at elements other than Bi by about a tenth.", "Spin–orbit coupling is left out, which can move the gradients at and beside Bi. In our tests it moved some heavy elements' by next to nothing, and Bi's in Bi₂Se₃ by over half.", "The remaining notes are on the crystal's structure and ground state.", "With spin–orbit coupling a gap in r²SCAN is usually too narrow, so it needn't be nearer the real one than the gap without."], "values": {"sites": {"Bi": {"Vzz_1e21_V_per_m2": -33.0, "asymmetry": 0.0, "Vzz_axis": "along c", "isotope": "209Bi", "quadrupole_coupling_size_MHz": 337, "highest_NQR_line_MHz": 56.1}, "Sc": {"Vzz_1e21_V_per_m2": -3.32, "asymmetry": 0.0, "isotope": "45Sc", "quadrupole_coupling_size_MHz": 17.7, "highest_NQR_line_MHz": 3.79}, "V": {"Vzz_1e21_V_per_m2": 1.2, "asymmetry": 0.0, "isotope": "51V", "quadrupole_coupling_size_MHz": 1.51, "highest_NQR_line_MHz": 0.323}, "O1": {"Vzz_1e21_V_per_m2": -0.57, "asymmetry": 0.0, "isotope": "17O", "quadrupole_coupling_size_MHz": 0.356, "highest_NQR_line_MHz": 0.107}, "O2": {"Vzz_1e21_V_per_m2": -2.62, "asymmetry": 0.55, "isotope": "17O", "quadrupole_coupling_size_MHz": 1.62, "highest_NQR_line_MHz": 0.462}}}, "structure": {"cell": {"a": 5.624, "c": 6.443}, "sites": [["Bi", "1a", 0, 0, 0], ["Sc", "1b", 0, 0, 0.5], ["V", "2d", "1/3", "2/3", 0.2072], ["O", "2d", "1/3", "2/3", 0.9558], ["O", "6i", 0.1615, 0.8385, 0.2845]], "relaxed_in": "r²SCAN", "starting_structure": "a calculated one from the Alexandria database"}, "ground_state": {"method": "r²SCAN", "program": "dft", "energy_above_hull_meV_per_atom": 84, "magnetic_order": "none"}, "notes_on_the_results": {"notes": ["By Löwdin's projections, Bi's p orbital along the axis of Vzz holds 0.52 electrons, and the two across it 0.44 each on average. These counts move charge from anions to cations, so they compare only between sites with like neighbours, and to about 0.03 electron. In our tests an imbalance of under 0.2 electron followed the gradient poorly.", "The remaining notes are on the crystal's structure and ground state.", "Without spin–orbit coupling, a wide gap in r²SCAN of an oxide of Bi is typically within about 10% of the measured edge of absorption."]}, "run_times": {"this_property": ["r²SCAN single point with electric field gradients (12 atoms, 288 k-points, 800 eV cutoff): 21 s on 4 vCPUs (AMD EPYC).", "r²SCAN single point (12 atoms, 288 k-points): 15 s on 4 vCPUs (AMD EPYC).", "Together these used 2.4 vCPU-minutes."]}}